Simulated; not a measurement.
{"formula": "La2Ir3AuGe4", "space_group": "P-4m2", "property": "optical response and colour of a metal", "method": {"name": "r²SCAN", "program": "dft", "known_error": "In our tests on 21 metals, its reflectance near 633 nm missed the measured one by 4 percentage points in the median, but by 19 to 28 in copper, TiN and AuAl₂, and in an earlier test by 38 in VN."}, "notes": ["The spectrum is that of independent particles, without local fields or spin–orbit coupling. The free electrons' damping isn't calculated, but taken as 0.1 eV. The transitions between bands are smeared by 0.1 eV, and their lifetimes, which would smooth peaks and dips, are left out.", "A reflectance is a flat surface's at normal incidence, and the colour is that of its mirror reflection in daylight. They and ε are means over polarisations. The film is free-standing and has that mean ε, and the sunlight is AM1.5G. The sphere is far smaller than the wavelength, and a value for a range is a mean over photon energy.", "r²SCAN misplaces the f levels of La, so the transitions from or to them are unreliable.", "The lowest plasmon is taken as the first energy at which ε₁ rises through zero with an ε₂ under 2, or under 5 if that zero is sharp. The strongest peak of energy loss can lie far higher. Over 8 eV ε₁ often grazes zero, so the plasmon can be many eV wide, and another zero could have counted. Its energy hasn't been tested against measurement."], "structure": {"cell": {"a": 4.368, "c": 10.111}, "sites": [["La", "2g", 0, 0.5, 0.2603], ["Ir", "1a", 0, 0, 0], ["Ir", "2g", 0, 0.5, 0.6216], ["Au", "1b", 0.5, 0.5, 0], ["Ge", "1c", 0.5, 0.5, 0.5], ["Ge", "1d", 0, 0, 0.5], ["Ge", "2g", 0, 0.5, 0.8625]], "relaxed_in": "r²SCAN", "starting_structure": "a calculated one from the Alexandria database"}, "values": {"unscreened_plasma_energy_of_free_electrons_eV": 3.98, "least_unscreened_plasma_energy_over_polarisations_eV": 1.87, "polarisation_of_plasmon_and_onset": "across c", "lowest_plasmon_eV": 15.47, "interband_onset_eV": null, "reflectance_percent": {"450 nm": 39, "550 nm": 43, "633 nm": 48, "650 nm": 49}, "permittivity_at_633_nm": {"ε1": -2.0, "ε2": 11}, "interband_ε2": {"0.5 eV": 70, "0.75 eV": 57, "1 eV": 38, "1.25 eV": 29, "1.5 eV": 18, "2 eV": 11, "3 eV": 11, "5 eV": 9.5}, "plasmonic_quality_−ε1/ε2_at_633_nm": 0.18, "colour_CIELAB": {"L*": 72, "a*": 5, "b*": 4, "C*": 6}, "sunlight_absorbed_by_an_opaque_piece_percent": 42, "daylight_through_a_10_nm_film_percent": 40, "width_of_hyperbolic_range_eV": 0.0, "absorption_of_a_small_sphere_in_water_um2_per_um3": {"400 to 700 nm": 20, "700 to 1350 nm": 6.4}, "mean_interband_ε2_from_800_to_2500_nm": 41}, "ground_state": {"method": "r²SCAN", "program": "dft", "energy_above_hull_meV_per_atom": 64, "magnetic_order": "none"}, "notes_on_the_results": {"notes": ["The free electrons' plasma energy is 3.98 eV (4.7 across c and 1.9 along c). The plasmon is given for light polarised across c, where the crystal conducts best. That polarisation's ε₁ first rises through zero at 2.06 eV, but with an ε₂ of 11 that is too damped to count as a plasmon. The lowest zero that is sharp, or has little loss, is the plasmon at 15.47 eV.", "For light polarised across c, the ε₂ of the transitions between bands is already over 1 at 0.3 eV, the lowest energy that is looked at, so no onset is given. A clear window, in which it stays under 1 just above the plasmon, is looked for only where the plasmon lies under 5 eV.", "At 633 nm, by axis, ε is −0.61 + 10i across c and −4.9 + 13i along c. Depending on the polarisation, it reflects 44% across c and 56% along c, a contrast of 12 points.", "The absorption of a small sphere of it in water has no strong, clear peak between 0.5 and 5 eV, but rises to 48 μm² per μm³ by 5 eV. The sphere's plasmon needs ε₁ near −3.5 and a small ε₂.", "From 0.3 eV, the lowest energy that is looked at, to 0.86 eV, ε₁ is negative for one polarisation and positive for another, and that is the widest of several such stretches. But to count as hyperbolic it has to be larger in size than ε₂ in both, and no such range is 0.05 eV wide. Within that stretch it comes nearest at 0.51 eV, where ε is −71 + 85i across c and 42 + 73i along c."]}, "run_times": {"this_property": ["r²SCAN single point with independent-particle optics (10 atoms, 294 k-points, 147-point k-mesh for the optics, 172 bands, k·p interpolation between the k-points): 1.7 min on 4 vCPUs (AMD EPYC)."]}}